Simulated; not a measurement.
{"formula": "C20H20F6O4PS12", "space_group": "P-1", "property": "pair of antisites", "of": {"defect": "F and O on each other's sites", "charge": 0}, "method": {"name": "r²SCAN+rVV10 supercell, relaxed in a fixed cell", "program": "dft", "known_error": "It wasn't checked against measurement; in our tests larger cells changed it by up to 0.52 eV, and may change it by more where the two atoms aren't neighbours or leave their sites."}, "notes": ["Two nearby atoms of unlike elements, from among F and O, were exchanged in a supercell of 126 atoms that repeats every 9.0 Å, and all atoms were relaxed in the fixed cell.", "An element's sites are numbered in the order in which the structure lists them."], "caution": "The crystal's structure or ground state is in some doubt; see the notes after the results.", "values": {"energy_to_exchange_two_nearby_atoms_eV": 2.86}, "structure": {"cell": {"a": 5.662, "b": 8.867, "c": 15.851, "alpha": 101.98, "beta": 97.56, "gamma": 106.81}, "sites": [["C", "2i", 0.2915, 0.6058, 0.093], ["C", "2i", 0.3202, 0.4289, 0.1796], ["C", "2i", 0.3444, 0.9613, 0.2574], ["C", "2i", 0.3751, 0.369, 0.6416], ["C", "2i", 0.3702, 0.9733, 0.7257], ["C", "2i", 0.3938, 0.527, 0.3569], ["C", "2i", 0.3991, 0.5342, 0.8206], ["C", "2i", 0.4292, 0.3431, 0.903], ["C", "2i", 0.496, 0.162, 0.4158], ["C", "2i", 0.4956, 0.2539, 0.4964], ["H", "2i", 0.1919, 0.5007, 0.0369], ["H", "2i", 0.2209, 0.3244, 0.1229], ["H", "2i", 0.2174, 0.7045, 0.0877], ["H", "2i", 0.2568, 1.0273, 0.2194], ["H", "2i", 0.2852, 0.0572, 0.7028], ["H", "2i", 0.274, 0.8313, 0.225], ["H", "2i", 0.3289, 0.2356, 0.8483], ["H", "2i", 0.3489, 0.6452, 0.8261], ["H", "2i", 0.3037, 0.9475, 0.7845], ["H", "2i", 0.384, 0.3167, 0.964], ["P", "1a", 0, 0, 0], ["O", "2i", 0.2405, 0.5629, 0.1732], ["O", "2i", 0.3359, 0.4743, 0.892], ["S", "2i", 0.1854, 0.3856, 0.718], ["S", "2i", 0.2249, 0.3553, 0.2714], ["S", "2i", 0.2527, 0.9811, 0.3636], ["S", "2i", 0.246, 0.2016, 0.5499], ["S", "2i", 0.2521, 0.5748, 0.4453], ["S", "2i", 0.2632, 0.7819, 0.6405], ["F", "2i", 0.0271, 0.8274, 0.0099], ["F", "2i", 0.0714, 0.967, 0.9034], ["F", "2i", 0.2945, 0.0903, 0.0451]], "relaxed_in": "r²SCAN+rVV10", "starting_structure": "a measured one from the Crystallography Open Database"}, "ground_state": {"method": "r²SCAN+rVV10", "program": "dft", "energy_above_hull_meV_per_atom": 219, "magnetic_order": "none"}, "notes_on_the_results": {"notes": ["The cheapest pair is F3–O1 (4.38 Å), whose exchange takes 2.86 eV.", "The mean distance to the atoms that were nearest to each site goes from 1.62 to 1.62 Å with O on F3's site (1 P) and from 1.42 to 2.12 Å with F on O1's site (2 C, which end at 1.42 to 2.82 Å). Those atoms are each site's nearest before the swap, and needn't be so afterwards. The distances that shorten by 0.4 Å or more, to under 3.6 Å, are 1 H–O from 2.36 to 0.99 Å, 1 H–P from 2.93 to 2.17 Å, 1 H–S from 3.41 to 2.85 Å, 1 C–H from 3.67 to 2.87 Å, 1 C–H from 3.64 to 3.02 Å, 1 H–O from 3.32 to 2.76 Å and 11 more, which may include new bonds. In all, 1 C and 2 H move by 0.6 to 1.5 Å.", "A learned potential (PET-OMat) gave DFT its first guesses, and found no other low minimum by pushing the atoms around this pair, leaving aside any in which it goes back. Also relaxed: F1–O1 (3.79 Å), 0.01 eV higher; F2–O1 (4.35 Å), 0.06 eV higher; F2–O2 (4.36 Å), 0.47 eV higher; F1–O2 (4.14 Å), 0.50 eV higher; F2–O2 (4.99 Å), 0.50 eV higher; F3–O2 (3.67 Å), 0.61 eV higher; F1–O2 (3.63 Å), 0.63 eV higher; F1–O1 (4.12 Å), 0.84 eV higher. Part of that comparison is only on the relaxation's coarser k-points. The relaxation kept any symmetry that the pair has, which may be all that stops its atoms from going back.", "The remaining notes are on the crystal's structure and ground state.", "Its volume ends 5% smaller than in the measured structure from which it began. The calculation leaves out thermal and zero-point expansion.", "The ground state's Fermi level lies about 0.6 eV above a gap of about 0.7 eV, with 3 electrons between them for every 63 atoms, and about 0.2 eV below a gap of about 1.8 eV, with 1 hole between them for every 63 atoms. A functional without exact exchange, or a high symmetry, can spread out a carrier that the real crystal traps."]}, "run_times": {"this_property": ["Choice of a supercell: 1 s on 16 vCPUs (Intel Xeon).", "The learned potential PET-OMat, relaxations of a supercell with an antisite pair (126 atoms, 9 defect positions): 8.3 min on 16 vCPUs (Intel Xeon).", "r²SCAN+rVV10 relaxation in a fixed cell, 10 runs (126 atoms, 12 k-points): from 1.8 min (13 steps) to 3.2 min (21 steps) on 16 vCPUs (Intel Xeon), summing to 24 min.", "r²SCAN+rVV10 single point, 5 runs: from 18 s (63 atoms, 24 k-points) to 6.7 min (126 atoms, 120 k-points) on 16 vCPUs (Intel Xeon), summing to 22 min.", "Together these used 15 vCPU-hours.", "Its runs, timed or not, include those on the perfect crystal."]}}